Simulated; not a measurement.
{"material": "amorphous Si₁O₀.₈N₀.₈ on Ge", "family": "amorphous insulators on silicon, germanium and other cubic channels", "design": {"channel": "Ge", "host": "Si", "guest": null, "share": 0.5, "nitrogen": 0.5}, "what": "one periodic stack of amorphous Si₁O₀.₈N₀.₈ and Ge(001), with two interfaces", "formula": "Ge88N54O55Si60", "method": "A stack is periodic, with two abrupt interfaces on Ge(001), and has no native oxide, interlayer, hydrogen or fixed charge. The insulator has just enough extra anions to take the electrons of the faces' cut bonds. The insulator was melted and quenched between the faces by the learned potential PET-MAD, with every mass set to 25 u, under restraints that keep the channel whole, its back bonds free of anions, the anions apart and the film unpolarised. Then r²SCAN relaxed it for up to about eight steps at one k-point, with the channel's inner planes held, and lined up the two sides by the potentials at their atoms. The insulator's edges are medians over 5 cells of the glass alone, which PET-MAD quenched and r²SCAN relaxed. They are from PBE0 with 1/ε∞ of exact exchange, in one snapshot of PET-MAD's zero-point and 300 K vibrations. The channel's edges are HSE06's at r²SCAN's lattice, with the valence edge raised as spin–orbit coupling raises r²SCAN's. The code is our DFT code, but for the channel's lattice and spin–orbit shift and the glass's ε∞, which are VASP's.", "check_against_measurements": {"summary": "This method failed its check, against internal photoemission from one group on 12 channels and photoemission from seven groups on silicon. Between channels, a change in the insulator's conduction edge over the channel's valence edge was 0.68 eV off (root mean square), where 0.5 was allowed and predicting no change gives 0.70. A change of insulator was 0.69 eV off for electrons, against 0.64, and 0.87 for holes, against 0.92. Without silica, both were about twice as far off as predicting no change. Against internal photoemission, the conduction edges of insulators other than silica lay 0.5 eV too low on silicon, on average, and 0.5 eV too high on germanium. Barriers for holes were 0.7 eV too high on average, and Al₂O₃'s and HfO₂'s on silicon 0.9 to 2.3 eV too high. Nine of the alloy channels weren't compared, SiGe among them. The channel's gap, which the barrier for electrons subtracts, is unchecked, as are the density, the permittivity and the bonds.", "properties": {}}, "caveats": ["The potential feels no long-range field, and it sets where the ions near the interface end up, and so the interface's dipole. Melting eight pairs again in r²SCAN moved their mean barriers by up to 0.7 eV, and the standard errors leave that out.", "A stack has a gap if r²SCAN gives it over 0.3 eV at its one k-point. The others are averaged in, and the mean is unsound if they are the majority.", "By our own rule, a cell is partly crystallised if its cations' strongest Bragg peak is over half a perfect crystal's. Glassy ones have 0.15 to 0.4 of it, and some lie between.", "The hybrid's gaps of these glasses can miss those of real films by about 2 eV either way. Silica's is 9.9 eV against a measured 8.9 (Afanas'ev and Stesmans, 2000)."], "this_stack": {"electron_barrier_ev": null, "hole_barrier_ev": null, "r2scan_gap_at_one_k_point_ev": 0.249}, "mean_of_all_stacks": {"electron_barrier_ev": null, "hole_barrier_ev": null, "percent_with_a_gap": 20.0}, "partly_crystallised": false, "strongest_bragg_peak_of_the_cations": 0.173, "mean_atom_of_the_channel_faces": {"bonds_to_insulator_anions": 1.625, "bonds_to_insulator_cations": 0.25, "bonds_along_the_face": 0.125, "share_with_under_four_bonds": 0.25}, "largest_force_left_ev_angstrom": 0.29, "quench_ps": 13.8, "structure_from_learned_potential": {"lattice_angstrom": [[11.361, 0.0, 0.0], [0.0, 11.361, 0.0], [0.0, 0.0, 32.972]], "sites_fractional": [["Ge", 0.0037, 0.0466, 0.4232], ["Ge", 0.2393, 0.2419, 0.4361], ["Ge", 0.0397, 0.5596, 0.4418], ["Ge", 0.213, 0.7288, 0.4349], ["Ge", 0.5382, 0.0264, 0.4289], ["Ge", 0.7296, 0.2458, 0.4413], ["Ge", 0.5425, 0.5632, 0.435], ["Ge", 0.7877, 0.7582, 0.4259], ["Ge", 0.1285, 0.3906, 0.3963], ["Ge", 0.3843, 0.1365, 0.3902], ["Ge", 0.1229, 0.885, 0.3905], ["Ge", 0.3774, 0.6418, 0.3918], ["Ge", 0.6247, 0.3888, 0.3962], ["Ge", 0.8637, 0.1609, 0.3854], ["Ge", 0.6438, 0.8811, 0.387], ["Ge", 0.8949, 0.62, 0.3867], ["Ge", 0.0105, 0.2677, 0.346], ["Ge", 0.258, 0.0051, 0.347], ["Ge", 0.0067, 0.7556, 0.3444], ["Ge", 0.2554, 0.5039, 0.3485], ["Ge", 0.5042, 0.2616, 0.3469], ["Ge", 0.7573, 0.0114, 0.344], ["Ge", 0.5063, 0.7594, 0.3459], ["Ge", 0.7555, 0.4987, 0.3473], ["Ge", 0.125, 0.125, 0.3015], ["Ge", 0.375, 0.375, 0.3015], ["Ge", 0.125, 0.625, 0.3015], ["Ge", 0.375, 0.875, 0.3015], ["Ge", 0.625, 0.125, 0.3015], ["Ge", 0.875, 0.375, 0.3015], ["Ge", 0.625, 0.625, 0.3015], ["Ge", 0.875, 0.875, 0.3015], ["Ge", 0.0, 0.0, 0.2584], ["Ge", 0.25, 0.25, 0.2584], ["Ge", 0.0, 0.5, 0.2584], ["Ge", 0.25, 0.75, 0.2584], ["Ge", 0.5, 0.0, 0.2584], ["Ge", 0.75, 0.25, 0.2584], ["Ge", 0.5, 0.5, 0.2584], ["Ge", 0.75, 0.75, 0.2584], ["Ge", 0.125, 0.375, 0.2153], ["Ge", 0.375, 0.125, 0.2153], ["Ge", 0.125, 0.875, 0.2153], ["Ge", 0.375, 0.625, 0.2153], ["Ge", 0.625, 0.375, 0.2153], ["Ge", 0.875, 0.125, 0.2153], ["Ge", 0.625, 0.875, 0.2153], ["Ge", 0.875, 0.625, 0.2153], ["Ge", 0.0, 0.25, 0.1723], ["Ge", 0.25, 0.0, 0.1723], ["Ge", 0.0, 0.75, 0.1723], ["Ge", 0.25, 0.5, 0.1723], ["Ge", 0.5, 0.25, 0.1723], ["Ge", 0.75, 0.0, 0.1723], ["Ge", 0.5, 0.75, 0.1723], ["Ge", 0.75, 0.5, 0.1723], ["Ge", 0.125, 0.125, 0.1292], ["Ge", 0.375, 0.375, 0.1292], ["Ge", 0.125, 0.625, 0.1292], ["Ge", 0.375, 0.875, 0.1292], ["Ge", 0.625, 0.125, 0.1292], ["Ge", 0.875, 0.375, 0.1292], ["Ge", 0.625, 0.625, 0.1292], ["Ge", 0.875, 0.875, 0.1292], ["Ge", 0.0011, 0.997, 0.0904], ["Ge", 0.2466, 0.2561, 0.0867], ["Ge", 0.0056, 0.4933, 0.0861], ["Ge", 0.2534, 0.7454, 0.0869], ["Ge", 0.5156, 0.9878, 0.0886], ["Ge", 0.7476, 0.2506, 0.0809], ["Ge", 0.4991, 0.4974, 0.0807], ["Ge", 0.7515, 0.7457, 0.0871], ["Ge", 0.1346, 0.3872, 0.0379], ["Ge", 0.3773, 0.1125, 0.0553], ["Ge", 0.1157, 0.8665, 0.0492], ["Ge", 0.366, 0.625, 0.0386], ["Ge", 0.6153, 0.3715, 0.029], ["Ge", 0.8618, 0.0872, 0.0447], ["Ge", 0.6585, 0.8854, 0.0417], ["Ge", 0.8854, 0.6291, 0.0456], ["Ge", 0.0047, 0.2189, 0.0178], ["Ge", 0.2555, 0.9875, 0.0143], ["Ge", 0.9852, 0.7725, 0.0015], ["Ge", 0.2114, 0.5768, 0.9832], ["Ge", 0.4767, 0.2212, 0.0052], ["Ge", 0.8115, 0.9459, 0.9865], ["Ge", 0.5067, 0.7671, 0.0097], ["Ge", 0.8048, 0.5047, 0.9913], ["Si", 0.0171, 0.7321, 0.5719], ["N", 0.3188, 0.2258, 0.918], ["Si", 0.4816, 0.2015, 0.7219], ["N", 0.6453, 0.9059, 0.8318], ["Si", 0.4979, 0.8774, 0.8329], ["N", 0.8656, 0.8703, 0.6474], ["O", 0.1692, 0.3604, 0.5289], ["N", 0.3935, 0.2371, 0.8383], ["Si", 0.7947, 0.325, 0.5393], ["O", 0.9591, 0.1313, 0.6395], ["N", 0.0345, 0.8306, 0.8893], ["O", 0.2514, 0.8103, 0.8533], ["O", 0.9149, 0.6398, 0.9123], ["O", 0.5194, 0.8267, 0.4993], ["O", 0.7924, 0.0132, 0.7806], ["N", 0.0465, 0.6641, 0.7772], ["N", 0.8328, 0.0676, 0.7018], ["N", 0.518, 0.0804, 0.5817], ["O", 0.21, 0.0653, 0.9697], ["O", 0.4203, 0.9972, 0.8292], ["Si", 0.9943, 0.3409, 0.9434], ["Si", 0.7507, 0.2928, 0.7946], ["Si", 0.3671, 0.0765, 0.5681], ["N", 0.9869, 0.5788, 0.5777], ["Si", 0.5448, 0.0612, 0.9283], ["O", 0.143, 0.7446, 0.5467], ["N", 0.7136, 0.7475, 0.8928], ["Si", 0.5877, 0.9905, 0.6158], ["O", 0.7601, 0.686, 0.599], ["O", 0.7283, 0.5107, 0.7014], ["N", 0.5269, 0.3652, 0.7109], ["O", 0.9842, 0.5349, 0.493], ["O", 0.9566, 0.2197, 0.9662], ["Si", 0.8768, 0.0884, 0.7513], ["O", 0.7373, 0.983, 0.5276], ["N", 0.5201, 0.3144, 0.6199], ["N", 0.3079, 0.66, 0.7504], ["N", 0.938, 0.6271, 0.6621], ["N", 0.338, 0.5477, 0.7265], ["Si", 0.7134, 0.1428, 0.6836], ["Si", 0.2062, 0.8573, 0.5259], ["Si", 0.8172, 0.366, 0.8805], ["N", 0.4341, 0.1844, 0.7685], ["O", 0.6025, 0.1281, 0.7156], ["Si", 0.12, 0.993, 0.7829], ["Si", 0.9482, 0.8761, 0.4983], ["N", 0.515, 0.5898, 0.4939], ["N", 0.9101, 0.8274, 0.5484], ["O", 0.8449, 0.2173, 0.7687], ["N", 0.5696, 0.5344, 0.5802], ["N", 0.3334, 0.1877, 0.5403], ["Si", 0.8058, 0.6268, 0.8798], ["Si", 0.4012, 0.9012, 0.4983], ["N", 0.4741, 0.4346, 0.7924], ["Si", 0.5726, 0.7315, 0.9101], ["Si", 0.0544, 0.2418, 0.6394], ["Si", 0.6446, 0.4099, 0.9215], ["Si", 0.4608, 0.4389, 0.5997], ["N", 0.7836, 0.2352, 0.4972], ["N", 0.2861, 0.9728, 0.6837], ["Si", 0.1563, 0.7179, 0.7507], ["O", 0.5405, 0.1588, 0.8938], ["O", 0.4881, 0.8068, 0.8779], ["Si", 0.7565, 0.8557, 0.5527], ["O", 0.8631, 0.6049, 0.835], ["O", 0.1353, 0.3458, 0.9488], ["Si", 0.1668, 0.8984, 0.7028], ["O", 0.3241, 0.3272, 0.4732], ["O", 0.2295, 0.0817, 0.7943], ["N", 0.4989, 0.3866, 0.9032], ["N", 0.7435, 0.4955, 0.8936], ["O", 0.6251, 0.2473, 0.812], ["N", 0.3288, 0.9382, 0.5429], ["O", 0.3628, 0.5935, 0.8714], ["Si", 0.7442, 0.7942, 0.6339], ["N", 0.0884, 0.6881, 0.9659], ["Si", 0.3939, 0.8567, 0.9456], ["N", 0.6659, 0.1103, 0.6363], ["O", 0.1235, 0.2599, 0.5976], ["N", 0.6594, 0.6765, 0.4477], ["Si", 0.42, 0.516, 0.9082], ["Si", 0.9071, 0.676, 0.7916], ["O", 0.6477, 0.9705, 0.9145], ["O", 0.0555, 0.1457, 0.538], ["Si", 0.2806, 0.1121, 0.66], ["N", 0.6761, 0.8823, 0.5979], ["N", 0.6661, 0.4393, 0.9755], ["Si", 0.7146, 0.8991, 0.8779], ["O", 0.9514, 0.3508, 0.8974], ["O", 0.8245, 0.3379, 0.8334], ["N", 0.3873, 0.2076, 0.6814], ["O", 0.701, 0.2648, 0.5711], ["Si", 0.4729, 0.4982, 0.7485], ["N", 0.4065, 0.9969, 0.9294], ["O", 0.7443, 0.2832, 0.687], ["N", 0.3581, 0.7326, 0.6631], ["O", 0.3573, 0.8691, 0.9952], ["Si", 0.6843, 0.3834, 0.7141], ["N", 0.1159, 0.1396, 0.4548], ["Si", 0.3383, 0.5874, 0.6759], ["Si", 0.688, 0.6954, 0.7314], ["Si", 0.2785, 0.3402, 0.9496], ["O", 0.7141, 0.3906, 0.7615], ["O", 0.2896, 0.8053, 0.4861], ["Si", 0.4374, 0.2538, 0.8863], ["O", 0.3416, 0.3021, 0.9925], ["N", 0.7951, 0.4858, 0.626], ["N", 0.0363, 0.9271, 0.683], ["O", 0.1594, 0.1883, 0.6691], ["N", 0.7768, 0.4832, 0.5402], ["N", 0.9428, 0.3495, 0.5507], ["Si", 0.2807, 0.0809, 0.9264], ["Si", 0.9336, 0.4972, 0.5368], ["O", 0.8058, 0.6481, 0.7564], ["O", 0.9356, 0.4464, 0.9709], ["N", 0.5269, 0.7937, 0.9549], ["N", 0.1494, 0.7417, 0.6934], ["Si", 0.7435, 0.8858, 0.7921], ["N", 0.9167, 0.0278, 0.4809], ["Si", 0.4986, 0.5168, 0.5352], ["N", 0.171, 0.876, 0.7546], ["O", 0.844, 0.9564, 0.8739], ["Si", 0.4472, 0.3387, 0.6644], ["N", 0.0931, 0.929, 0.5049], ["O", 0.0164, 0.0638, 0.7585], ["O", 0.1474, 0.6267, 0.891], ["Si", 0.6052, 0.715, 0.4932], ["O", 0.4534, 0.8531, 0.7243], ["O", 0.2016, 0.018, 0.8922], ["Si", 0.7906, 0.5881, 0.6658], ["Si", 0.9226, 0.0059, 0.6647], ["N", 0.5496, 0.6332, 0.7429], ["Si", 0.0747, 0.28, 0.5525], ["Si", 0.0438, 0.6987, 0.9147], ["Si", 0.4882, 0.2948, 0.8019], ["N", 0.8956, 0.7884, 0.4634], ["N", 0.2249, 0.6845, 0.6653], ["O", 0.3017, 0.7629, 0.9261], ["N", 0.0649, 0.9573, 0.8292], ["N", 0.394, 0.4258, 0.5511], ["O", 0.537, 0.5954, 0.9191], ["N", 0.387, 0.4709, 0.6459], ["O", 0.564, 0.1253, 0.9725], ["Si", 0.4413, 0.7383, 0.7538], ["N", 0.7061, 0.7118, 0.677], ["N", 0.6654, 0.096, 0.4552], ["Si", 0.2695, 0.6959, 0.8822], ["O", 0.6987, 0.7434, 0.5282], ["O", 0.6799, 0.8267, 0.7532], ["O", 0.4239, 0.005, 0.4671], ["Si", 0.1509, 0.9065, 0.8673], ["O", 0.7258, 0.2921, 0.9101], ["Si", 0.6017, 0.2006, 0.5994], ["Si", 0.3076, 0.3166, 0.523], ["Si", 0.7716, 0.0797, 0.4926], ["Si", 0.9507, 0.5098, 0.6258], ["Si", 0.9456, 0.8849, 0.8483], ["Si", 0.7249, 0.5479, 0.5848], ["Si", 0.3625, 0.1147, 0.8076], ["Si", 0.0607, 0.074, 0.497], ["O", 0.3007, 0.0795, 0.613], ["O", 0.5038, 0.9287, 0.6502], ["O", 0.4541, 0.7856, 0.7998], ["N", 0.3129, 0.4883, 0.9439], ["O", 0.0063, 0.3827, 0.6451], ["N", 0.8669, 0.8148, 0.8112], ["Si", 0.4022, 0.8721, 0.6785], ["O", 0.0579, 0.7801, 0.6155], ["Si", 0.9954, 0.7831, 0.6599]]}, "structure_after_r2scan": {"lattice_angstrom": [[11.361, 0.0, 0.0], [0.0, 11.361, 0.0], [0.0, 0.0, 32.972]], "sites_fractional": [["Ge", 0.9971, 0.0392, 0.42], ["Ge", 0.2326, 0.2337, 0.4332], ["Ge", 0.0328, 0.5579, 0.4384], ["Ge", 0.2056, 0.721, 0.4316], ["Ge", 0.5306, 0.0175, 0.4252], ["Ge", 0.7244, 0.2351, 0.4373], ["Ge", 0.5369, 0.5532, 0.4296], ["Ge", 0.7804, 0.7524, 0.4223], ["Ge", 0.1259, 0.3871, 0.3956], ["Ge", 0.379, 0.1311, 0.3888], ["Ge", 0.1175, 0.88, 0.3894], ["Ge", 0.3725, 0.6373, 0.3898], ["Ge", 0.6224, 0.3824, 0.3932], ["Ge", 0.8617, 0.1569, 0.383], ["Ge", 0.64, 0.8772, 0.3852], ["Ge", 0.8887, 0.6169, 0.3841], ["Ge", 0.0092, 0.2667, 0.345], ["Ge", 0.2535, 0.0004, 0.3461], ["Ge", 0.0037, 0.7522, 0.3431], ["Ge", 0.2516, 0.5008, 0.3469], ["Ge", 0.5, 0.2559, 0.3455], ["Ge", 0.7537, 0.0087, 0.3428], ["Ge", 0.5036, 0.7557, 0.3446], ["Ge", 0.753, 0.4946, 0.3453], ["Ge", 0.125, 0.125, 0.3015], ["Ge", 0.375, 0.375, 0.3015], ["Ge", 0.125, 0.625, 0.3015], ["Ge", 0.375, 0.875, 0.3015], ["Ge", 0.625, 0.125, 0.3015], ["Ge", 0.875, 0.375, 0.3015], ["Ge", 0.625, 0.625, 0.3015], ["Ge", 0.875, 0.875, 0.3015], ["Ge", 0.0, 0.0, 0.2584], ["Ge", 0.25, 0.25, 0.2584], ["Ge", 0.0, 0.5, 0.2584], ["Ge", 0.25, 0.75, 0.2584], ["Ge", 0.5, 0.0, 0.2584], ["Ge", 0.75, 0.25, 0.2584], ["Ge", 0.5, 0.5, 0.2584], ["Ge", 0.75, 0.75, 0.2584], ["Ge", 0.125, 0.375, 0.2153], ["Ge", 0.375, 0.125, 0.2153], ["Ge", 0.125, 0.875, 0.2153], ["Ge", 0.375, 0.625, 0.2153], ["Ge", 0.625, 0.375, 0.2153], ["Ge", 0.875, 0.125, 0.2153], ["Ge", 0.625, 0.875, 0.2153], ["Ge", 0.875, 0.625, 0.2153], ["Ge", 0.0, 0.25, 0.1723], ["Ge", 0.25, 0.0, 0.1723], ["Ge", 0.0, 0.75, 0.1723], ["Ge", 0.25, 0.5, 0.1723], ["Ge", 0.5, 0.25, 0.1723], ["Ge", 0.75, 0.0, 0.1723], ["Ge", 0.5, 0.75, 0.1723], ["Ge", 0.75, 0.5, 0.1723], ["Ge", 0.125, 0.125, 0.1292], ["Ge", 0.375, 0.375, 0.1292], ["Ge", 0.125, 0.625, 0.1292], ["Ge", 0.375, 0.875, 0.1292], ["Ge", 0.625, 0.125, 0.1292], ["Ge", 0.875, 0.375, 0.1292], ["Ge", 0.625, 0.625, 0.1292], ["Ge", 0.875, 0.875, 0.1292], ["Ge", 0.0034, 0.9942, 0.089], ["Ge", 0.2472, 0.2554, 0.0853], ["Ge", 0.998, 0.4977, 0.0844], ["Ge", 0.2547, 0.7446, 0.0855], ["Ge", 0.5112, 0.991, 0.0874], ["Ge", 0.7499, 0.242, 0.0855], ["Ge", 0.5005, 0.4917, 0.0816], ["Ge", 0.7522, 0.7435, 0.0857], ["Ge", 0.1299, 0.3882, 0.0363], ["Ge", 0.3777, 0.1157, 0.0505], ["Ge", 0.1126, 0.8592, 0.0464], ["Ge", 0.3657, 0.6198, 0.0357], ["Ge", 0.6296, 0.3609, 0.0379], ["Ge", 0.8561, 0.0821, 0.0452], ["Ge", 0.6523, 0.8848, 0.0412], ["Ge", 0.8688, 0.6165, 0.0401], ["Ge", 0.9894, 0.2256, 0.016], ["Ge", 0.2548, 0.9827, 0.0119], ["Ge", 0.9781, 0.7605, 0.9993], ["Ge", 0.2039, 0.5688, 0.9777], ["Ge", 0.4851, 0.2288, 0.0018], ["Ge", 0.8041, 0.946, 0.9855], ["Ge", 0.5024, 0.7654, 0.0051], ["Ge", 0.7628, 0.4705, 0.9919], ["Si", 0.007, 0.7204, 0.5673], ["N", 0.3027, 0.2202, 0.9131], ["Si", 0.4704, 0.1894, 0.7172], ["N", 0.6323, 0.899, 0.8258], ["Si", 0.4852, 0.87, 0.8276], ["N", 0.8563, 0.8597, 0.6414], ["O", 0.1612, 0.347, 0.5239], ["N", 0.3794, 0.2279, 0.8326], ["Si", 0.7861, 0.3156, 0.5349], ["O", 0.9486, 0.1202, 0.6329], ["N", 0.0183, 0.822, 0.8844], ["O", 0.2371, 0.8055, 0.8496], ["O", 0.9014, 0.6275, 0.9067], ["O", 0.5008, 0.7964, 0.4994], ["O", 0.7753, 0.0075, 0.7742], ["N", 0.0331, 0.6536, 0.7683], ["N", 0.8231, 0.0571, 0.696], ["N", 0.5092, 0.071, 0.5758], ["O", 0.2035, 0.0591, 0.9676], ["O", 0.4051, 0.9878, 0.8236], ["Si", 0.9809, 0.3333, 0.9425], ["Si", 0.7444, 0.2818, 0.79], ["Si", 0.3578, 0.066, 0.5631], ["N", 0.9775, 0.5679, 0.5731], ["Si", 0.5345, 0.0589, 0.9235], ["O", 0.1314, 0.7313, 0.5409], ["N", 0.7033, 0.7424, 0.886], ["Si", 0.5782, 0.9797, 0.6103], ["O", 0.7508, 0.6795, 0.5912], ["O", 0.7116, 0.4981, 0.6952], ["N", 0.5158, 0.3542, 0.7061], ["O", 0.9767, 0.5267, 0.4885], ["O", 0.9591, 0.2033, 0.9637], ["Si", 0.8657, 0.0779, 0.746], ["O", 0.7296, 0.9672, 0.5214], ["N", 0.512, 0.3025, 0.6152], ["N", 0.2969, 0.6512, 0.7434], ["N", 0.9271, 0.6177, 0.6569], ["N", 0.3275, 0.5385, 0.7199], ["Si", 0.7032, 0.1318, 0.6787], ["Si", 0.1954, 0.8458, 0.5222], ["Si", 0.8067, 0.3578, 0.8747], ["N", 0.4249, 0.1731, 0.7636], ["O", 0.5903, 0.1161, 0.7093], ["Si", 0.1092, 0.9818, 0.7781], ["Si", 0.9411, 0.8667, 0.4938], ["N", 0.5153, 0.5657, 0.4877], ["N", 0.9021, 0.815, 0.5427], ["O", 0.8347, 0.2088, 0.7612], ["N", 0.5602, 0.5232, 0.5748], ["N", 0.3185, 0.1667, 0.531], ["Si", 0.7949, 0.619, 0.8727], ["Si", 0.3923, 0.8822, 0.4956], ["N", 0.4635, 0.4238, 0.7864], ["Si", 0.5634, 0.7264, 0.9042], ["Si", 0.0434, 0.2308, 0.6348], ["Si", 0.6304, 0.4122, 0.9113], ["Si", 0.4533, 0.4269, 0.5953], ["N", 0.7746, 0.2247, 0.4926], ["N", 0.2756, 0.9598, 0.6762], ["Si", 0.1464, 0.7078, 0.7444], ["O", 0.5241, 0.1531, 0.8882], ["O", 0.4766, 0.8032, 0.8727], ["Si", 0.7489, 0.8406, 0.5484], ["O", 0.8584, 0.6028, 0.8284], ["O", 0.1242, 0.3458, 0.9471], ["Si", 0.1567, 0.8885, 0.6972], ["O", 0.3179, 0.3206, 0.4691], ["O", 0.2178, 0.0733, 0.7872], ["N", 0.482, 0.3831, 0.8937], ["N", 0.7281, 0.4877, 0.8796], ["O", 0.6165, 0.2386, 0.8062], ["N", 0.3188, 0.9233, 0.5389], ["O", 0.3434, 0.588, 0.8643], ["Si", 0.7347, 0.7836, 0.6288], ["N", 0.0775, 0.6766, 0.9615], ["Si", 0.386, 0.8503, 0.9411], ["N", 0.6579, 0.0979, 0.6307], ["O", 0.1145, 0.2521, 0.5932], ["N", 0.6471, 0.6714, 0.4418], ["Si", 0.4052, 0.5113, 0.9006], ["Si", 0.8965, 0.6698, 0.785], ["O", 0.6368, 0.9672, 0.909], ["O", 0.0433, 0.1357, 0.5343], ["Si", 0.2705, 0.1008, 0.655], ["N", 0.6661, 0.8711, 0.5922], ["N", 0.64, 0.4538, 0.9603], ["Si", 0.7024, 0.8945, 0.8723], ["O", 0.9362, 0.3466, 0.8965], ["O", 0.8248, 0.3171, 0.8284], ["N", 0.3773, 0.1962, 0.676], ["O", 0.6926, 0.2537, 0.5661], ["Si", 0.4609, 0.4879, 0.743], ["N", 0.3968, 0.9915, 0.9252], ["O", 0.7307, 0.2729, 0.6814], ["N", 0.3476, 0.7213, 0.6542], ["O", 0.3517, 0.8625, 0.991], ["Si", 0.6737, 0.3713, 0.7102], ["N", 0.1082, 0.1323, 0.4511], ["Si", 0.3284, 0.5787, 0.6696], ["Si", 0.6749, 0.6877, 0.7266], ["Si", 0.2694, 0.3356, 0.9457], ["O", 0.7083, 0.3818, 0.757], ["O", 0.2763, 0.7918, 0.4815], ["Si", 0.4213, 0.2484, 0.8809], ["O", 0.3482, 0.3021, 0.9861], ["N", 0.7848, 0.479, 0.6209], ["N", 0.0273, 0.9172, 0.6765], ["O", 0.1484, 0.1761, 0.6639], ["N", 0.768, 0.4733, 0.5352], ["N", 0.9345, 0.3397, 0.5445], ["Si", 0.2696, 0.0747, 0.9234], ["Si", 0.9246, 0.4879, 0.5324], ["O", 0.7944, 0.6395, 0.7496], ["O", 0.9127, 0.4211, 0.9743], ["N", 0.5192, 0.7861, 0.9498], ["N", 0.1389, 0.7315, 0.6863], ["Si", 0.7306, 0.8793, 0.7867], ["N", 0.9101, 0.0189, 0.4761], ["Si", 0.492, 0.4992, 0.5299], ["N", 0.1602, 0.8658, 0.7486], ["O", 0.831, 0.9521, 0.8664], ["Si", 0.4379, 0.3272, 0.66], ["N", 0.086, 0.9203, 0.5003], ["O", 0.0042, 0.0487, 0.7526], ["O", 0.1333, 0.6217, 0.8867], ["Si", 0.5972, 0.6972, 0.4888], ["O", 0.4419, 0.8409, 0.7174], ["O", 0.1872, 0.0093, 0.8902], ["Si", 0.7805, 0.5769, 0.6623], ["Si", 0.9122, 0.9954, 0.6592], ["N", 0.5377, 0.6241, 0.7372], ["Si", 0.0655, 0.27, 0.5483], ["Si", 0.0279, 0.6899, 0.9105], ["Si", 0.4784, 0.2848, 0.7973], ["N", 0.9001, 0.7812, 0.4558], ["N", 0.2136, 0.6725, 0.6567], ["O", 0.2926, 0.756, 0.9221], ["N", 0.0547, 0.9484, 0.8245], ["N", 0.3885, 0.4077, 0.5462], ["O", 0.521, 0.5929, 0.9084], ["N", 0.3781, 0.4591, 0.6405], ["O", 0.556, 0.1266, 0.9669], ["Si", 0.4293, 0.7289, 0.7485], ["N", 0.6947, 0.7006, 0.6711], ["N", 0.6613, 0.0851, 0.4495], ["Si", 0.2551, 0.6907, 0.8782], ["O", 0.6962, 0.7323, 0.5205], ["O", 0.6679, 0.8193, 0.7474], ["O", 0.4218, 0.9806, 0.4632], ["Si", 0.1361, 0.9002, 0.8643], ["O", 0.7087, 0.2887, 0.9023], ["Si", 0.594, 0.1895, 0.5949], ["Si", 0.2993, 0.3024, 0.5187], ["Si", 0.7635, 0.0684, 0.4883], ["Si", 0.94, 0.5002, 0.6216], ["Si", 0.9329, 0.877, 0.8426], ["Si", 0.7158, 0.5392, 0.5799], ["Si", 0.3497, 0.1061, 0.8024], ["Si", 0.0543, 0.0655, 0.4934], ["O", 0.2909, 0.0756, 0.6073], ["O", 0.4935, 0.9166, 0.6436], ["O", 0.4412, 0.7789, 0.7939], ["N", 0.3004, 0.4846, 0.9379], ["O", 0.9932, 0.371, 0.6398], ["N", 0.8574, 0.8105, 0.8035], ["Si", 0.3914, 0.8591, 0.6717], ["O", 0.0481, 0.7711, 0.6101], ["Si", 0.9885, 0.7728, 0.6552]]}, "definitions": "The barrier for holes is the channel's valence edge less the insulator's, and that for electrons is the insulator's conduction edge less the channel's. By our own rule, the glass's valence edge passes over one filled level for every 20 anions, which in oxides usually puts it 0.2 to 0.7 eV under the highest, and with nitrogen can put it further. Its conduction edge passes over up to as many empty levels that are spread over fewer than ten atoms.", "notes_on_the_results": {"why_null": "Most of this design's stacks have no gap, so charge can cross their interfaces and pin the line-up. The mean barriers are left null, as are those of each stack with no gap."}, "run_times": ["r²SCAN and HSE06 on the channel's crystal in our DFT code (8 atoms): 44 s on 16 vCPUs (Intel Xeon).", "melt, quench and vibrations of the glass with PET-MAD, 6 runs (125 atoms): 1,807 to 3,124 s each on 4 vCPUs (AMD EPYC).", "r²SCAN relaxation of the glass in our DFT code, 5 runs (125 atoms): 89 to 434 s each on 16 vCPUs (AMD EPYC).", "levels of the glass in our DFT code, once with HSE06 and twice with dielectric-dependent PBE0, 5 runs (125 atoms): 281 to 481 s each on 16 vCPUs (AMD EPYC, Intel Xeon).", "r²SCAN relaxation of the glass in our DFT code, with no result: 279 s on 16 vCPUs (AMD EPYC).", "melt and quench of the insulator on the channel with PET-MAD, 10 runs (257 atoms): 846 to 3,329 s each on 16 vCPUs (AMD EPYC, Intel Xeon).", "r²SCAN relaxation of the stack in our DFT code, 10 runs (257 atoms): 271 to 1,049 s each on 16 vCPUs (AMD EPYC, Intel Xeon)."]}